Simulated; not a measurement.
{"material": "amorphous Hf₆₄Zr₂₄Mg₁₂ oxide", "nominal_atomic_percent": {"Hf": 22.22, "Mg": 4.17, "O": 65.28, "Zr": 8.33}, "how_its_cells_were_made": "The learned potential PET-MAD-S 1.6 cooled 6 melts of about 99 atoms (starting temperature 4200 to 4500 K) at 92 to 300 K/ps, with its pressure corrected to DFT's, to 45% of their starting temperature, and then to 300 K in a few ps. VASP, in r²SCAN+rVV10 without spin, then relaxed each glass's atoms and volume at 0 K. Springs kept the hot anions from pairing. So fast a quench leaves more disorder than a real glass has, and the composition may really crystallise or unmix.", "cell": "Number 6 of 6. One cell's values scatter about the glass's.", "atoms_in_the_cell": {"Hf": 22, "Mg": 4, "O": 64, "Zr": 8}, "structure": {"method": "A learned potential's quench, last relaxed in r²SCAN+rVV10 by our DFT code.", "cubic_cell_side_angstrom": 10.586, "positions_angstrom": {"Hf": [[9.99, 7.68, 0.56], [6.16, 8.36, 5.3], [0.54, 1.59, 4.15], [8.51, 2.67, 6.1], [6.81, 8.28, 1.75], [6.44, 1.49, 1.16], [9.65, 3.9, 0.84], [2.45, 3.02, 5.95], [5.39, 4.54, 6.72], [8.16, 0.06, 4.03], [9.13, 6.64, 5.99], [7.67, 5.03, 3.63], [9.64, 0.71, 0.91], [6.21, 10.08, 9.12], [2.93, 10.04, 6.81], [2.5, 2.92, 2.09], [7.04, 6.63, 9.13], [0.26, 1.9, 8.12], [1.62, 9.96, 9.98], [3.84, 2.05, 9.22], [5.5, 2.65, 3.89], [8.75, 9.56, 7.35]], "Mg": [[0.67, 5.39, 3.21], [9.7, 4.83, 8.71], [5.61, 0.9, 6.39], [3.4, 10.57, 3.77]], "O": [[8.34, 2.27, 0.18], [8.05, 7.49, 7.6], [3.22, 5.89, 0.84], [2.19, 8.98, 3.43], [1.12, 4.31, 1.53], [6.68, 6.06, 2.18], [4.6, 7.59, 3.98], [4.38, 2.45, 5.62], [2.5, 6.07, 3.66], [5.61, 8.16, 9.07], [2.12, 1.15, 2.78], [5.91, 3.41, 0.39], [2.61, 8.5, 0.51], [10.45, 6.79, 4.5], [9.3, 0.84, 6.9], [4.91, 7.64, 1.27], [5.35, 5.82, 9.92], [7.02, 5.05, 7.82], [1.65, 3.41, 4.01], [9.14, 1.96, 4.31], [6.1, 4.36, 4.85], [10.5, 5.83, 10.4], [7.45, 6.77, 4.74], [0.18, 9.61, 1.06], [2.29, 2.61, 7.96], [4.2, 3.84, 2.7], [6.57, 9.28, 3.48], [9.35, 4.92, 2.5], [10.22, 10.37, 3.82], [0.8, 7.14, 1.99], [5.22, 6.69, 6.4], [7.99, 0.48, 2.07], [6.72, 2.57, 7.09], [8.18, 4.82, 10.04], [8.22, 9.12, 5.35], [4.51, 9.9, 5.43], [10.45, 2.17, 1.92], [5.91, 1.44, 9.69], [2.19, 0.85, 5.38], [6.24, 9.95, 0.62], [1.32, 0.09, 7.89], [2.82, 8.8, 8.6], [3.09, 3.3, 0.13], [8.78, 4.6, 5.42], [3.01, 0.67, 10.39], [7.01, 3.21, 2.7], [0.1, 0.87, 9.84], [9.04, 3.1, 8.04], [7.98, 7.55, 0.08], [2.34, 8.09, 6.23], [4.89, 3.6, 8.44], [3.33, 4.82, 6.22], [0.34, 3.5, 9.63], [4.97, 1.22, 2.54], [10.28, 8.39, 6.64], [8.16, 10.1, 9.23], [8.93, 8.28, 2.34], [6.82, 1.33, 4.87], [0.15, 8.4, 9.36], [2.46, 6.21, 8.86], [4.35, 0.46, 7.91], [6.64, 9.82, 7.08], [10.53, 5.88, 7.35], [0.39, 2.62, 6.11]], "Zr": [[0.18, 8.46, 3.43], [7.03, 3.28, 9.1], [3.08, 7.53, 2.32], [3.86, 7.43, 9.89], [3.42, 6.68, 5.31], [1.83, 4.85, 10.22], [5.18, 5.06, 1.22], [1.08, 7.51, 7.82]]}}, "density": {"method": "The volume that VASP's r²SCAN+rVV10 gave after the learned potential's quench.", "known_error": "It was 4% from the measured density (root mean square) in 45 oxide glasses and dense films.", "g_per_cm3": 8.09}, "thermal_conductivity": {"method": "Calculated by the harmonic theory of Allen and Feldman, in r²SCAN+rVV10 without spin, by our plane-wave PAW DFT code. That relaxed the cell's atoms again at its volume, to 0.003 eV/Å, and found its force constants by perturbation theory, at 500 eV and Γ. They were interpolated to 4×4×4 wavevectors, with the long-ranged forces of the Born charges. A mode's diffusivity sums its couplings to the others by the heat flux, and we gave that sum's delta function a Gaussian's standard deviation of 1.2 meV, which is four spacings of the lower half of the modes. The modes have Bose–Einstein statistics, and the structure is frozen at every temperature. Anharmonicity, the long free paths of sound waves, any electrons' heat and a film's interfaces are left out.", "known_error": "It usually reads low, and it failed its check on films. For about 55 bulk oxide glasses at room temperature, it gave a median 0.8 of the measured value, and 0.65 to 1.1 for eight in ten. About a quarter of those were measured as diffusivities, which we multiplied by our own heat capacities. For 19 oxide and nitride films the median was 0.8 too, but that range was 0.5 to 1.6, and it predicted the changes between one laboratory's films no better than assuming none. In–Zn and In–Ga–Zn oxides read 0.45 to 0.75, and no oxide of Hf or Zr could be checked. Other temperatures are nearly unchecked, and the cold values can be much lower still, as Si₃N₄'s was at 100 K.", "at_300_k_w_per_m_k": 0.883, "along_x_y_and_z_at_300_k_w_per_m_k": [0.876, 0.864, 0.91], "by_temperature_w_per_m_k": {"100 K": 0.41, "150 K": 0.585, "200 K": 0.718, "250 K": 0.815, "300 K": 0.883, "400 K": 0.969, "500 K": 1.02, "600 K": 1.04}}, "dielectric_response": {"method": "Perturbation theory in r²SCAN+rVV10 by our DFT code, on a shifted 2×2×2 mesh, with the ions' part from the harmonic modes at Γ. One soft mode can dominate that part in a cell.", "known_error": "These weren't themselves checked against measurements. In 356 oxide cells both constants were a median 2% above those of a method in VASP, whose static constant erred by about 25% against measured oxides. That one was 1.6 to 1.8 times too high for five of nine films with much La or Zr, and only 0.4 to 0.6 of the four highest measured constants, those of Nb₂O₅, SrTa₂O₆, LaLuO₃ and a bismuth borate.", "electronic_dielectric_constant": 4.38, "static_dielectric_constant": 20.5, "mean_born_charges_e": {"Hf": 5.05, "Mg": 2.19, "O": -2.49, "Zr": 4.96}}, "notes_on_the_results": {"remarks": ["1 of the 6 melts showed Bragg peaks at first, and ended amorphous only when cooled again, faster."]}, "run_times": ["r²SCAN+rVV10 relaxation, perturbation theory with a field and Allen–Feldman sums in our DFT code (98 atoms): 752 s on 16 vCPUs (AMD EPYC)."]}